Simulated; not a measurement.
{"formula": "SrCdZnO3", "space_group": "P2_1/m", "property": "effective masses", "method": {"name": "r²SCAN without spin–orbit coupling or phonons, as the bare bands' conductivity masses, averaged over each edge's carriers at 300 K", "program": "The DFT code and BoltzTraP2 26.3.1", "known_error": "In our tests against HSE06 with spin–orbit coupling, r²SCAN's mean masses were 8% off for the electrons of 12 semiconductors and 13% off for the holes of nine, which were mostly too light."}, "notes": ["A carrier's mass is the harmonic mean over directions.", "The distance to the next band is the least at one k-point, among the states within 0.1 eV of the edge.", "The remaining notes are on the crystal's structure and ground state.", "The gap of an oxide of Zn, Cd, In or tetravalent Sn in r²SCAN is often half the real one."], "structure": {"cell": {"a": 5.785, "b": 3.316, "c": 8.442, "beta": 94.64}, "sites": [["Sr", "2e", 0.2003, 0.25, 0.1849], ["Cd", "2e", 0.7444, 0.25, 0.4526], ["Zn", "2e", 0.2935, 0.25, 0.8356], ["O", "2e", 0.0261, 0.25, 0.661], ["O", "2e", 0.5165, 0.25, 0.6698], ["O", "2e", 0.7566, 0.25, 0.0456]], "relaxed_in": "r²SCAN", "starting_structure": "a calculated one from the Alexandria database"}, "values": {"electron_mass_mₑ": 0.29, "electron_masses_by_direction_mₑ": {"along b": 0.28, "at 23° from [10−1]": 0.29, "at 2° from [101]": 0.32}, "electron_density_of_states_mass_mₑ": 0.29, "effective_density_of_conduction_states_at_300_K_per_cm3": 3.9e+18, "conduction_bottom_at": "Γ", "distance_to_the_next_conduction_band_eV": 2.62, "hole_mass_mₑ": 1.6, "hole_masses_by_direction_mₑ": {"at 2° from the normal to the bc plane": 0.58, "at 2° from c": 13, "along b": 16}, "hole_density_of_states_mass_mₑ": 4.1, "effective_density_of_valence_states_at_300_K_per_cm3": 2.1e+20, "valence_top_at": "Γ", "distance_to_the_next_valence_band_eV": 0.12}, "ground_state": {"method": "r²SCAN", "program": "dft", "energy_above_hull_meV_per_atom": 42, "magnetic_order": "none"}, "run_times": {"this_property": ["r²SCAN single point with band energies (12 atoms, 60 k-points, bands at 99 k-points): 21 s on 4 vCPUs (Intel Xeon).", "r²SCAN single point with band energies, 4 runs (12 atoms, 60 k-points): from 9 s (bands at 320 k-points) to 20 s (bands at 286 k-points) on 16 vCPUs (Intel Xeon), summing to 57 s.", "BoltzTraP2, band interpolation and Boltzmann transport (12 atoms, 4 bands, 612 irreducible k-points): 6 s on 4 vCPUs (Intel Xeon).", "Together these used 17 vCPU-minutes."]}}